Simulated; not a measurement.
{"formula": "Fr2LiAmI6", "space_group": "Fm-3m", "property": "refractive index and optical absorption", "method": {"name": "r²SCAN+rVV10 by independent particles, moved to HSE06's gap, without excitons, local fields, phonons or spin–orbit coupling", "program": "dft", "known_error": "We have no test on magnets, and in our tests on 54 other crystals with direct gaps over 1.2 eV, it missed the refractive index measured below the gap by 3% on average."}, "notes": ["Spin–orbit coupling, which is left out, splits a partly filled f shell, and may change the gap and this spectrum markedly.", "The onsets share the error of HSE06's gap. We have no test on such magnets, and in our tests on four magnetic dioxides of actinides HSE06 missed the measured gap by 0.3 eV on average.", "The remaining notes are on the crystal's structure and ground state.", "Nearly all the compounds of Am and Fr from which the hull is built are copies of like elements' compounds, so a missing competing phase is likelier than usual.", "A partly filled 5f shell has several states in r²SCAN, and a calculation can end in one that is up to 0.1 eV per atom above the lowest, with another gap and another ranking of the magnetic orders. In our tests against measurement, r²SCAN bound trivalent americium too weakly, by about 0.8 eV for each Am atom, and tetravalent by 0.4. So it can make americium divalent where it really isn't.", "The ground state's moments on americium are the spins alone, without the orbital moments that spin–orbit coupling brings. In trivalent americium, the usual kind, the orbital moment cancels the spin, so americium may really have no moment.", "r²SCAN puts the filled 5f levels of americium too high and the empty ones too low, so the real gap may be much wider than r²SCAN's, as it was by 1.5 to 2 eV in our tests of three dioxides.", "The ground state's two gaps alone don't show whether spin–orbit coupling has inverted the bands.", "r²SCAN+rVV10 can choose the wrong magnetic order, or give one to a crystal that really has none."], "caution": "Some of these results are doubtful; see the notes after them.", "structure": {"cell": {"a": 11.996}, "sites": [["Fr", "8c", 0.25, 0.25, 0.25], ["Li", "4a", 0, 0, 0], ["Am", "4b", 0.5, 0.5, 0.5], ["I", "24e", 0.2448, 0, 0]], "relaxed_in": "r²SCAN+rVV10", "starting_structure": "a guess, made by putting other elements into another crystal's structure, with its cell estimated from like compounds, by learned potentials and a fit to DFT's volumes"}, "values": {"refractive_index_at_long_wavelengths": 2.0, "electronic_permittivity": 4.01, "refractive_index_at_589_nm": 1.89, "abbe_number": null, "onset_of_direct_absorption_at_1_per_μm_eV": 1.66, "onset_above_band_gap_eV": 0.09, "onset_of_direct_absorption_at_10_per_μm_eV": 1.93, "direct_absorption_at_589_nm_per_μm": 9.5, "efficiency_of_an_ideal_solar_cell_0.5_μm_thick_by_direct_absorption_percent": 26.6}, "ground_state": {"method": "r²SCAN+rVV10", "program": "dft", "energy_above_hull_meV_per_atom": 0, "magnetic_order": "ferromagnetic", "kind_of_order_is_decided_in_this_method": false}, "notes_on_the_results": {"notes": ["Every transition is moved up by 1.44 eV, which makes the least direct gap 1.64 eV, as in HSE06. The band gap in HSE06 is 1.58 eV, and without phonons nothing is absorbed between the two.", "The transition across r²SCAN+rVV10's least direct gap, at L, is forbidden or nearly so: its Kane energy 2|p|²/m is under 0.01 eV. No transition at that point up to 3.0 eV higher has a mean Kane energy of 1 eV.", "Some polarisation reaches 1 per μm at 1.65 eV, and at 1.77 eV all of them do, a spread of 0.12 eV.", "Up to 9 eV, the mean ε₂, smoothed by 0.1 eV, has 5 peaks, of which the lowest in energy and the most prominent are 2.0 at 2.0 eV, 0.83 at 3.0 eV, 3.8 at 6.8 eV and 7.0 at 8.8 eV.", "Light of 589 nm lies above the direct gap, so the index there is the real part of a complex one, which we haven't tested and which can change fast with the wavelength. The mean index doesn't rise from 656 nm to 486, where it is 2.38 and 1.96, so it has no Abbe number.", "Sunlight (AM1.5G) offers 26.3 mA/cm² above the band gap of 1.58 eV, of which a film 500 nm thick on a mirror, with no reflection at its front, absorbs 22.6 by direct transitions. With only the radiative loss of a perfect absorber with that gap, a film's efficiency would be 26.6%. That is as uncertain as the absorption near the edge.", "The shift exceeds the gap that it corrects, so the strength of the absorption near the edge is uncertain. Where that absorption is strong, the index is uncertain too, even at long wavelengths. In a magnet one shift for all transitions is crude, and those within an ion's own shell, which colour many such crystals, are missing. Its magnetic order, with its orbitals, has less symmetry than the given structure, and so adds to any difference between polarisations. Domains, or warmth, would average that part out. With Am, spin–orbit coupling could lower the edge by anything from almost nothing to about 1.2 eV, and no value from this spectrum is corrected for that. If p, d or f levels of Am and I form a band edge, spin–orbit coupling mixes them, which can brighten a weak or forbidden transition, though not one that parity forbids, and can shrink the spread between polarisations. r²SCAN+rVV10 misplaces the f levels of Am, so the transitions from or to them are unreliable.", "The order of its spins splits polarisations that the given structure makes alike, so the spread of the onsets is unsure, and the birefringence may owe something to that order.", "The remaining notes are on the crystal's structure and ground state.", "The magnetic order is undecided, since the lowest states are too close to rank with confidence.", "A distortion to a lower symmetry strains the crystal by up to 1.3% and shifts atoms by up to 0.01 Å, which is averaged out in the structure that is given."]}, "run_times": {"this_property": ["HSE06 single point with band energies, 2 runs (10 atoms, 16 k-points, bands at 2 k-points, spin-polarised): 76 s to 2.1 min each on 32 vCPUs.", "PBEsol+U single point, 2 runs (10 atoms, 9 k-points, spin-polarised): 12 to 13 s each on 4 vCPUs (AMD EPYC).", "PBEsol+U search for the lowest filling of the orbitals (10 atoms, 9 k-points, spin-polarised, light settings): 3.3 min on 4 vCPUs (AMD EPYC).", "r²SCAN+rVV10 single point with independent-particle optics, 2 runs (10 atoms, 98 k-points, spin-polarised): 34 s (1 k-point for the optics, 27 empty bands) and 5.2 min (84 empty bands, k·p interpolation between the k-points) on 16 vCPUs (AMD EPYC).", "Together these used 3.6 vCPU-hours."]}}